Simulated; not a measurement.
{"formula": "HgIn2Te2Se2", "space_group": "P1", "property": "effective masses", "method": {"name": "r²SCAN+rVV10 without spin–orbit coupling or phonons, as the bare bands' conductivity masses, averaged over each edge's carriers at 300 K", "program": "The DFT code and BoltzTraP2 26.3.1", "known_error": "In our tests against HSE06 with spin–orbit coupling, r²SCAN's mean masses were 8% off for the electrons of 12 semiconductors and 13% off for the holes of nine, which were mostly too light."}, "notes": ["A carrier's mass is the harmonic mean over directions.", "The distance to the next band is the least at one k-point, among the states within 0.1 eV of the edge.", "Spin–orbit coupling on its heavy atoms can change the masses markedly.", "The remaining notes are on the crystal's structure and ground state.", "Without spin–orbit coupling, a narrow gap in r²SCAN+rVV10 of a compound of Sb, Te, Hg or Tl can be too wide as well as too narrow.", "With spin–orbit coupling a gap in r²SCAN+rVV10 is usually too narrow, so it needn't be nearer the real one than the gap without."], "values": {"electron_mass_mₑ": 0.12, "electron_masses_by_direction_mₑ": {"at 14° from [1−11]": 0.094, "at 6° from a": 0.11, "at 22° from [111]": 0.16}, "electron_density_of_states_mass_mₑ": 0.11, "effective_density_of_conduction_states_at_300_K_per_cm3": 9.3e+17, "conduction_bottom_at": "Γ", "distance_to_the_next_conduction_band_eV": 1.25, "hole_mass_mₑ": 0.47, "hole_masses_by_direction_mₑ": {"at 9° from [1−11]": 0.21, "at 15° from a": 0.85, "at 21° from the normal to the ac plane": 2.8}, "hole_density_of_states_mass_mₑ": 0.85, "effective_density_of_valence_states_at_300_K_per_cm3": 2e+19, "valence_top_at": "Γ", "distance_to_the_next_valence_band_eV": 0.05}, "structure": {"cell": {"a": 6.029, "b": 6.127, "c": 7.359, "alpha": 113.71, "beta": 113.88, "gamma": 90.1}, "sites": [["Hg", "1a", 0, 0, 0], ["In", "1a", 0.2661, 0.7509, 0.4947], ["In", "1a", 0.4951, 0.5172, 0.9909], ["Te", "1a", 0.0793, 0.141, 0.7091], ["Te", "1a", 0.8546, 0.3718, 0.2795], ["Se", "1a", 0.4054, 0.8975, 0.2616], ["Se", "1a", 0.6314, 0.6006, 0.7274]], "relaxed_in": "r²SCAN+rVV10", "starting_structure": "a calculated one from the Open Quantum Materials Database"}, "ground_state": {"method": "r²SCAN+rVV10", "program": "dft", "energy_above_hull_meV_per_atom": 10, "magnetic_order": "none"}, "run_times": {"this_property": ["r²SCAN+rVV10 single point with band energies, 5 runs (7 atoms, 120 k-points): from 10 s (bands at 148 k-points) to 17 s (bands at 271 k-points) on 16 vCPUs, summing to 66 s.", "r²SCAN+rVV10 single point with band energies (7 atoms, 120 k-points, bands at 1 k-point): 14 s on 4 vCPUs (AMD EPYC).", "BoltzTraP2, band interpolation and Boltzmann transport (7 atoms, 4 bands, 694 irreducible k-points): 13 s on 4 vCPUs (AMD EPYC).", "Together these used 19 vCPU-minutes."]}}